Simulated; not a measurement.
{"formula": "Pt5Sn", "space_group": "R32", "property": "plasma frequency and Fermi velocity", "method": {"name": "r²SCAN", "program": "The DFT code and BoltzTraP2 26.3.1", "known_error": "In our tests on 28 metals, its plasma frequencies missed the measured ones by 13% in the median and were mostly too high, most of all in the magnets Fe and FeSn, at 1.7 and 2.6 times the measured."}, "notes": ["BoltzTraP2 interpolated the bands from 1834 irreducible k-points. The sums over the Fermi surface are at 300 K, without spin–orbit coupling. The plasma frequency is Drude's, unscreened. All electrons are taken to have one mean free path λ, which isn't calculated. Correlations that make electrons heavier are left out."], "caution": "The crystal's structure or ground state is in some doubt; see the notes after the results.", "values": {"plasma_frequency_eV": 4.94, "rms_fermi_velocity_1e5_m_per_s": 4.68, "resistivity_times_mean_free_path_1e-16_ohm_m2": 9.77, "lowest_plasma_frequency_eV": 4.19, "highest_plasma_frequency_eV": 5.27, "resistivity_times_mean_free_path_along_best_axis_1e-16_ohm_m2": 8.81, "resistivity_times_mean_free_path_along_worst_axis_1e-16_ohm_m2": 12.5}, "structure": {"cell": {"a": 4.839, "c": 14.212}, "sites": [["Pt", "6c", 0, 0, 0.1674], ["Pt", "9d", 0.6695, 0, 0], ["Sn", "3b", 0, 0, 0.5]], "relaxed_in": "r²SCAN", "starting_structure": "a calculated one from the Alexandria database"}, "ground_state": {"method": "r²SCAN", "program": "dft", "energy_above_hull_meV_per_atom": 69, "magnetic_order": "none"}, "notes_on_the_results": {"notes": ["The plasma frequency is 5.27 eV in the ab plane and 4.19 along c, with a root mean square of 4.94. On their own k-mesh, these sums have 0.68 states per eV and atom at the Fermi level.", "The resistivity times λ is 8.81 × 10⁻¹⁶ Ω m² in the ab plane and 12.5 along c, with a harmonic mean of 9.77.", "The remaining notes are on the crystal's structure and ground state.", "Another structure of this formula, one from Alexandria in space group Cmmm, lies 40 meV per atom below the crystal."]}, "run_times": {"this_property": ["r²SCAN single point with band energies, 5 runs (6 atoms, 448 k-points): from 32 s (bands at 94 k-points) to 1.7 min (bands at 320 k-points) on 4 vCPUs (Intel Xeon), summing to 5.5 min.", "r²SCAN single point with band energies, 3 runs (6 atoms, 448 k-points): from 20 s (bands at 627 k-points) to 29 s (bands at 917 k-points) on 16 vCPUs (Intel Xeon), summing to 69 s.", "BoltzTraP2, band interpolation and Boltzmann transport, 4 runs (6 atoms, 5 bands): from 7 s (94 irreducible k-points) to 22 s (1,834 irreducible k-points) on 4 vCPUs (Intel Xeon), summing to 44 s.", "Together these used 43 vCPU-minutes."]}}